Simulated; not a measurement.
{"formula": "Hf3Co2Pd2As4", "space_group": "Pm", "property": "relaxed structure and formation energy", "method": {"name": "r²SCAN", "program": "dft", "known_error": "On magnetic metals in our tests, it missed measured formation enthalpies by 0.08 eV per atom and volumes by 2% on average. Its competing phases and elements may have used any of our builds. Put on one zero, their energies agreed within 0.13 meV per atom in nine of ten, but about one magnetic run in fifty ended in another state."}, "notes": ["A learned potential took the relaxation's first steps, and DFT finished it. No distortion of lower symmetry was looked for, except any that an order of spins or orbitals brings, so the crystal may be unstable against one.", "The values with spin–orbit coupling rest on a further run, with no atom moved and the spins started along c. All the others leave it out.", "The hull is built from a list of measured and predicted phases of these elements, in the same method. Most of those were relaxed by a learned potential and then loosely by DFT, which in a few left the potential's cell as it was.", "In our tests the cohesive energies of 22 transition metals missed by 0.4 eV per atom on average, and a compound carries its elements' errors in proportion.", "The states at the Fermi level are averaged over about 0.1 eV.", "A label such as Hf1 counts that element's sites, in the structure's order.", "Our list of phases has no other structure of this formula, so none was compared.", "r²SCAN puts the magnetic metals Cr, Fe and Co too low in energy beside many of their compounds, so one that has been made can seem unstable, most of all where that element is among its competing phases. In our tests, the formation energies of CoSb, Co₂P, Zr₂Co, HfCo₂, FeGe, FeSi and Cr₃Si lay about 0.1 to 0.2 eV per atom above measured ones, but those of Pt's alloys with Cr or Fe (CrPt₃, FePt, FePt₃ and Fe₃Pt) lay about as far below.", "r²SCAN can give a metal moments that are too large, or that the real one lacks, and can choose the wrong order."], "caution": "Some of these results are doubtful; see the notes after them.", "values": {"formation_energy_eV_per_atom": -0.746, "energy_above_hull_meV_per_atom": 35, "cohesive_energy_eV_per_atom": 5.13, "band_gap_eV": 0.0, "states_at_fermi_level_per_eV_per_atom": 0.43, "unenhanced_sommerfeld_coefficient_mJ_per_K2_per_mol_of_atoms": 1.02, "density_g_per_cm3": 10.51, "volume_Å3_per_atom": 16.75, "magnetic_order": "ferromagnetic", "kind_of_order_is_decided_in_this_method": false, "net_moment_μB_per_formula_unit": 1.5, "formation_energy_with_spin_orbit_eV_per_atom": -0.744, "band_gap_with_spin_orbit_eV": 0.0, "states_at_fermi_level_with_spin_orbit_per_eV_per_atom": 0.43, "dimensions_of_bonding": 3, "is_polar": true, "nearest_neighbours_Å": {"Co–As": 2.3, "Pd–As": 2.48, "Hf–As": 2.63}, "neighbours": {"Hf1": "5 As (1 at 2.63, 2 at 2.71 and 2 at 2.78 Å), 3 Pd (1 at 2.96 and 2 at 3.00 Å), 3 Co (1 at 2.99 and 2 at 3.13 Å) and 2 Hf at 3.35 and 3.44 Å", "Hf2": "5 As (2 at 2.71, 1 at 2.84 and 2 at 2.91 Å), 3 Co (1 at 2.74 and 2 at 2.86 Å), 3 Pd (2 at 2.90 and 1 at 3.18 Å) and 4 Hf (1 at 3.35, 1 at 3.44 and 2 at 3.47 Å) [1 more As at 3.49 Å]", "Hf3": "5 As (2 at 2.71, 2 at 2.80 and 1 at 2.82 Å), 3 Co (1 at 2.74 and 2 at 2.83 Å), 3 Pd (2 at 3.01 and 1 at 3.11 Å) and 2 Hf at 3.47 Å [1 more As at 3.28 Å]", "Co1": "4 As (2 at 2.30, 1 at 2.38 and 1 at 2.39 Å), 2 Co at 2.69 Å and 4 Hf (1 at 2.74, 2 at 2.83 and 1 at 2.99 Å) [CoAs₄ tetrahedron, angles 103 to 115°]", "Co2": "4 As (1 at 2.38, 2 at 2.39 and 1 at 2.41 Å), 2 Co at 2.69 Å and 5 Hf (1 at 2.74, 2 at 2.86 and 2 at 3.13 Å) [CoAs₄ tetrahedron]", "Pd1": "4 As (1 at 2.48, 2 at 2.56 and 1 at 2.62 Å), 2 Pd at 2.91 Å and 4 Hf (1 at 2.96, 2 at 3.01 and 1 at 3.18 Å) [PdAs₄ tetrahedron, angles 92 to 119°]", "Pd2": "4 As (2 at 2.57, 1 at 2.62 and 1 at 2.73 Å), 5 Hf (2 at 2.90, 2 at 3.00 and 1 at 3.11 Å) and 2 Pd at 2.91 Å", "As1": "1 Co at 2.38 Å, 3 Pd (2 at 2.57 and 1 at 2.62 Å) and 3 Hf (2 at 2.71 and 1 at 2.84 Å)", "As2": "3 Co at 2.39 Å, 1 Pd at 2.48 Å and 3 Hf (1 at 2.63 and 2 at 2.80 Å)", "As3": "3 Co (2 at 2.30 and 1 at 2.41 Å), 1 Pd at 2.62 Å and 4 Hf (2 at 2.71 and 2 at 2.91 Å)", "As4": "1 Co at 2.38 Å, 3 Pd (2 at 2.56 and 1 at 2.73 Å) and 5 Hf (2 at 2.71, 2 at 2.78 and 1 at 2.82 Å)"}, "lowest_mixture_of_other_formulas": [{"formula": "HfCoAs", "space_group": "F-43m", "share_of_atoms": 0.318, "formation_energy_eV_per_atom": -0.818, "structure_is_from": "Alexandria"}, {"formula": "HfPd3", "space_group": "P6_3/mmc", "share_of_atoms": 0.242, "formation_energy_eV_per_atom": -0.881, "structure_is_from": "the Materials Project"}, {"formula": "CoAs2", "space_group": "P2_1/c", "share_of_atoms": 0.227, "formation_energy_eV_per_atom": -0.277, "structure_is_from": "the Materials Project"}, {"formula": "HfAs", "space_group": "P6_3/mmc", "share_of_atoms": 0.212, "formation_energy_eV_per_atom": -1.151, "structure_is_from": "the Materials Project"}], "energy_above_that_mixture_meV_per_atom": 35}, "structure": {"cell": {"a": 6.49, "b": 3.879, "c": 7.324, "beta": 92.03}, "sites": [["Hf", "1a", 0, 0, 0], ["Hf", "1a", 0.4872, 0, 0.8623], ["Hf", "1b", 0.5469, 0.5, 0.475], ["Co", "1a", 0.395, 0, 0.224], ["Co", "1b", 0.6498, 0.5, 0.1147], ["Pd", "1a", 0.8748, 0, 0.6077], ["Pd", "1b", 0.1803, 0.5, 0.7373], ["As", "1a", 0.263, 0, 0.5226], ["As", "1a", 0.7596, 0, 0.2812], ["As", "1b", 0.279, 0.5, 0.0875], ["As", "1b", 0.7711, 0.5, 0.8124]], "relaxed_in": "r²SCAN", "before_relaxation": {"source": "a calculated one from the Open Quantum Materials Database", "space_group": "Pm", "cell": {"a": 6.491, "b": 3.899, "c": 7.398, "beta": 91.82}, "sites": [["Hf", "1a", 0, 0, 0], ["Hf", "1a", 0.487, 0, 0.8648], ["Hf", "1b", 0.5475, 0.5, 0.4773], ["Co", "1a", 0.3977, 0, 0.2245], ["Co", "1b", 0.6511, 0.5, 0.1185], ["Pd", "1a", 0.8727, 0, 0.6076], ["Pd", "1b", 0.1831, 0.5, 0.7398], ["As", "1a", 0.2619, 0, 0.5229], ["As", "1a", 0.7619, 0, 0.2813], ["As", "1b", 0.2748, 0.5, 0.0971], ["As", "1b", 0.7715, 0.5, 0.8154]]}}, "notes_on_the_results": {"notes": ["Through its 5 As, Hf1 shares edges with 4 Hf, 3 Co and 3 Pd, and corners with 8 Hf (Hf–As–Hf 131 to 142°), 5 Co and 3 Pd. Through its 5 As, Hf2 shares edges with 6 Hf, 3 Co and 3 Pd, and corners with 4 Hf (Hf–As–Hf 131 to 142°), 3 Co and 5 Pd. Through its 5 As, Hf3 shares edges with 4 Hf, 3 Co and 3 Pd, and corners with 4 Hf (Hf–As–Hf 133 to 136°), 3 Co and 5 Pd. Through its 4 As, Co1 shares edges with 4 Hf and 2 Co, and corners with 6 Hf, 2 Co (Co–As–Co 115°) and 6 Pd. Through its 4 As, Co2 shares edges with 5 Hf and 2 Co, and corners with 5 Hf, 2 Co (Co–As–Co 109°) and 6 Pd. Through its 4 As, Pd1 shares edges with 4 Hf and 2 Pd, and corners with 8 Hf, 6 Co and 2 Pd (Pd–As–Pd 99°). Through its 4 As, Pd2 shares edges with 5 Hf and 2 Pd, and corners with 5 Hf, 6 Co and 2 Pd (Pd–As–Pd 98°).", "The formation energy is relative to hcp Hf, ferromagnetic fcc Co (lower in r²SCAN than its usual form), fcc Pd (ferromagnetic in r²SCAN, unlike the real metal; the moments lower that metal by about 10 meV per Pd atom) and black As (not its usual form).", "The magnetic order is undecided, since the lowest states are too close to rank with confidence."]}, "run_times": {"relaxation_and_ground_state": ["The learned potential PET-OMat, first guess at the structure, which DFT may not use (11 atoms): 8 s on 4 vCPUs (AMD EPYC).", "r²SCAN single point, 2 runs (11 atoms): 32 s (48 k-points, spin-polarised) and 33 s (192 k-points, light settings) on 4 vCPUs (AMD EPYC).", "r²SCAN single point, 18 runs (spin-polarised): from 16 s (11 atoms, 192 k-points, light settings) to 4.6 min (44 atoms, 64 k-points, light settings) on 16 vCPUs (AMD EPYC), summing to 24 min.", "r²SCAN relaxation, 4 runs (spin-polarised): from 49 s (11 atoms, 210 k-points, 6 steps) to 7.6 min (44 atoms, 64 k-points, 5 steps) on 16 vCPUs (AMD EPYC), summing to 11 min.", "r²SCAN single point, 3 runs (spin-polarised, light settings): from 1.7 min (22 atoms, 96 k-points) to 4.2 min (11 atoms, 192 k-points) on 16 vCPUs (AMD EPYC), summing to 9.0 min.", "r²SCAN single point with band energies (11 atoms, 512 k-points, bands at 335 k-points, spin-polarised): 1.9 min on 16 vCPUs (AMD EPYC).", "r²SCAN single point with density of states (11 atoms, 96 k-points, 768-point k-mesh for the density of states, spin-polarised): 50 s on 16 vCPUs (AMD EPYC).", "r²SCAN+SOC single point with density of states (11 atoms, 96 k-points, 768-point k-mesh for the density of states): 2.4 min on 16 vCPUs (AMD EPYC).", "Together these used 13 vCPU-hours."]}}